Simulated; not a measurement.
{"formula": "Mn2Pt3Zn", "space_group": "P4/mmm", "property": "plasma frequency and Fermi velocity", "method": {"name": "r²SCAN", "program": "The DFT code and BoltzTraP2 26.3.1", "known_error": "In our tests on 28 metals, its plasma frequencies missed the measured ones by 13% in the median and were mostly too high, most of all in the magnets Fe and FeSn, at 1.7 and 2.6 times the measured."}, "notes": ["BoltzTraP2 interpolated the bands from 126 irreducible k-points. The sums over the Fermi surface are at 300 K, without spin–orbit coupling. The plasma frequency is Drude's, unscreened. All electrons are taken to have one mean free path λ, which isn't calculated. Correlations that make electrons heavier are left out.", "These are the figures of the magnetic order that is given, and can change much with that order.", "The remaining notes are on the crystal's structure and ground state.", "r²SCAN can give a metal moments that are too large, or that the real one lacks, and can choose the wrong order.", "r²SCAN's large moments on Mn made several metals' volumes over 5% too large in our tests."], "values": {"plasma_frequency_eV": 2.98, "rms_fermi_velocity_1e5_m_per_s": 4.9, "resistivity_times_mean_free_path_1e-16_ohm_m2": 30.4, "lowest_plasma_frequency_eV": 2.72, "highest_plasma_frequency_eV": 3.44, "resistivity_times_mean_free_path_along_best_axis_1e-16_ohm_m2": 22.6, "resistivity_times_mean_free_path_along_worst_axis_1e-16_ohm_m2": 36.8}, "structure": {"cell": {"a": 2.846, "c": 10.749}, "sites": [["Mn", "2g", 0, 0, 0.1702], ["Pt", "1c", 0.5, 0.5, 0], ["Pt", "2h", 0.5, 0.5, 0.3379], ["Zn", "1b", 0, 0, 0.5]], "relaxed_in": "r²SCAN", "starting_structure": "a calculated one from the Alexandria database"}, "ground_state": {"method": "r²SCAN", "program": "dft", "energy_above_hull_meV_per_atom": 0, "magnetic_order": "antiferromagnetic"}, "notes_on_the_results": {"notes": ["The plasma frequency is 2.72 eV in the ab plane and 3.44 along c, with a root mean square of 2.98. On their own k-mesh, these sums have 0.20 states per eV and atom at the Fermi level.", "The resistivity times λ is 36.8 × 10⁻¹⁶ Ω m² in the ab plane and 22.6 along c, with a harmonic mean of 30.4."]}, "run_times": {"this_property": ["r²SCAN single point with band energies, 3 runs (12 atoms, 486 k-points, spin-polarised): from 18 s (bands at 126 k-points) to 37 s (bands at 320 k-points) on 16 vCPUs, summing to 78 s.", "BoltzTraP2, band interpolation and Boltzmann transport, 2 runs (12 atoms, 14 bands): 8 s (50 irreducible k-points) and 8 s (126 irreducible k-points) on 4 vCPUs (AMD EPYC).", "Together these used 22 vCPU-minutes."]}}